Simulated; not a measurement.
{"formula": "Rb3Ce2PuSe6", "space_group": "C2/m", "property": "band gap", "method": {"name": "HSE06, without phonons or spin–orbit coupling", "program": "dft", "known_error": "We have no test on such magnets, and in our tests on four magnetic dioxides of actinides HSE06 missed the measured gap by 0.3 eV on average."}, "notes": ["The least direct gap is taken within one spin.", "HSE06 with spin–orbit coupling isn't set up here for magnets.", "Spin–orbit coupling, which is left out, splits a partly filled f shell, and may change this gap markedly.", "Coordinates of k are in the reciprocal axes of the conventional cell.", "The remaining notes are on the crystal's structure and ground state.", "r²SCAN leaves the 4f electron of trivalent Ce at the Fermi level, which can make an insulator a metal. A partly filled 4f shell has several states in r²SCAN, and a calculation can end in one that is up to 0.1 eV per atom above the lowest.", "A partly filled 5f shell has several states in r²SCAN, and a calculation can end in one that is up to 0.1 eV per atom above the lowest, with another gap and another ranking of the magnetic orders.", "r²SCAN puts the filled 5f levels of plutonium too high and the empty ones too low, so the real gap may be much wider than r²SCAN's.", "r²SCAN+rVV10 can choose the wrong magnetic order, or give one to a crystal that really has none."], "caution": "The crystal's structure or ground state is in some doubt; see the notes after the results.", "values": {"band_gap_eV": 2.45, "gap_type": "indirect", "valence_top_at": "Γ", "conduction_bottom_at": "zone-boundary point k = (0, 1, 0)", "least_direct_gap_eV": 2.79, "least_direct_gap_at": "zone-boundary point k = (0, 1, 0)", "band_gap_with_spin_orbit_eV": null}, "structure": {"cell": {"a": 7.583, "b": 13.083, "c": 8.261, "beta": 107.78}, "sites": [["Rb", "2a", 0, 0, 0], ["Rb", "4g", 0, 0.3323, 0], ["Ce", "4h", 0, 0.1664, 0.5], ["Pu", "2d", 0, 0.5, 0.5], ["Se", "4i", 0.2378, 0, 0.7023], ["Se", "8j", 0.2321, 0.3356, 0.7015]], "relaxed_in": "r²SCAN+rVV10", "starting_structure": "a calculated one from the Alexandria database"}, "ground_state": {"method": "r²SCAN+rVV10", "program": "dft", "energy_above_hull_meV_per_atom": 0, "band_gap_eV": 0.41, "magnetic_order": "ferromagnetic", "kind_of_order_is_decided_in_this_method": false}, "notes_on_the_results": {"notes": ["Both edges belong to the majority spin.", "The remaining notes are on the crystal's structure and ground state.", "The ground state's moments on plutonium are the spins alone, without the orbital moments that spin–orbit coupling brings. The real moments on plutonium, and their order, may be quite different, or they may vanish.", "The magnetic order is undecided, since the lowest states are too close to rank with confidence."]}, "run_times": {"this_property": ["HSE06 single point with band energies, 2 runs (12 atoms, 3×3×3 k-mesh, bands at 7 k-points, spin-polarised): 6.5 to 6.7 min each on 16 vCPUs (AMD EPYC).", "PBEsol+U single point, 2 runs (12 atoms, 8 k-points, spin-polarised): 41 s to 5.7 min each on 4 vCPUs (Intel Xeon).", "PBEsol+U search for the lowest filling of the orbitals (12 atoms, 8 k-points, spin-polarised, light settings): 3.8 min on 4 vCPUs (Intel Xeon).", "Together these used 4.2 vCPU-hours."]}}